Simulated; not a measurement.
{"formula": "Ca3Te2S", "space_group": "P-3m1", "property": "electronic permittivity and Born charges", "method": {"name": "HSE06 perturbation theory, with the ions held, on the structure from r²SCAN+rVV10", "program": "dft", "known_error": "In our tests of HSE06 on 19 crystals without moments, the electronic permittivity was typically 2% from the measured one, and at worst 35% too low."}, "notes": ["The indices and the reflectance, at normal incidence, hold well below the gap and above the vibrations, and the polarisability is by Clausius and Mossotti's relation. A single permittivity is a mean over directions, and the single index and the reflectance follow from the mean electronic permittivity. The principal indices are listed lowest first, and the birefringence is their spread.", "Tensors have x along a and y in the plane of a and b, and a Born tensor is that of the atom at its site's listed position, with a row for each direction of the field. An element's sites are numbered in the structure's order.", "The structure's stability wasn't tested in HSE06.", "The values leave out spin–orbit coupling.", "The remaining notes are on the crystal's structure and ground state.", "The gap in r²SCAN+rVV10 is typically 20 to 30% too narrow, by our tests.", "With spin–orbit coupling a gap in r²SCAN+rVV10 is usually too narrow, so it needn't be nearer the real one than the gap without."], "caution": "Some of these results are doubtful; see the notes after them.", "structure": {"cell": {"a": 4.319, "c": 10.655}, "sites": [["Ca", "1a", 0, 0, 0], ["Ca", "2d", "1/3", "2/3", 0.3549], ["Te", "2d", "1/3", "2/3", 0.8229], ["S", "1b", 0, 0, 0.5]], "relaxed_in": "r²SCAN+rVV10", "starting_structure": "a calculated one from the Open Quantum Materials Database"}, "values": {"electronic_permittivity": 5.46, "refractive_index": 2.34, "principal_refractive_indices": [2.322, 2.343, 2.343], "birefringence": 0.021, "reflectance_below_the_gap": 0.16, "electronic_polarisability_Å3_per_formula_unit": 24.6, "electronic_permittivity_tensor": [[5.49, 0, 0], [0, 5.49, 0], [0, 0, 5.39]], "born_charges_e": [{"site": "Ca1", "mean": 2.24, "tensor": [[2.25, 0, 0], [0, 2.25, 0], [0, 0, 2.22]]}, {"site": "Ca2", "mean": 2.39, "tensor": [[2.35, 0, 0], [0, 2.35, 0], [0, 0, 2.46]]}, {"site": "Te", "mean": -2.22, "tensor": [[-2.22, 0, 0], [0, -2.22, 0], [0, 0, -2.24]]}, {"site": "S", "mean": -2.57, "tensor": [[-2.53, 0, 0], [0, -2.53, 0], [0, 0, -2.66]]}]}, "ground_state": {"method": "r²SCAN+rVV10", "program": "dft", "energy_above_hull_meV_per_atom": 46, "magnetic_order": "none"}, "notes_on_the_results": {"notes": ["Those differ slightly, which adds to the error of any difference between the runs, and can by itself fail a check.", "The field's k-mesh was a little too coarse. So HSE06's response is corrected by two thirds of the change that r²SCAN shows from that mesh to a converged one, since HSE06's electronic permittivity changed by about that share in our tests. Uncorrected, the mean electronic permittivity is 5.39."]}, "run_times": {"this_property": ["HSE06 single point (6 atoms, 36 k-points): 18 s on 16 vCPUs (Intel Xeon).", "HSE06 DFPT permittivity and Born charges with their ground state (6 atoms, 36 k-points): 2.4 min on 16 vCPUs (AMD EPYC).", "r²SCAN DFPT permittivity and Born charges with their ground state (6 atoms, 36 k-points): 43 s on 4 vCPUs (Intel Xeon).", "r²SCAN DFPT permittivity and Born charges with their ground state (6 atoms, 144 k-points, further k-points of its own for the field's response): 17 s on 16 vCPUs (AMD EPYC).", "Together these used 50 vCPU-minutes."]}}